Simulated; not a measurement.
{"formula": "CaMnBi2", "space_group": "P4/nmm", "property": "Bader charges", "method": {"name": "r²SCAN+rVV10, with Bader's analysis of the density", "program": "our DFT code", "known_error": "In our tests on over 100 crystals, our DFT code's and VASP's mean charges of an element differed by 0.01 e in the median, and by about 0.3 e at most, in perchlorates, where our DFT code's match a calculation with all the electrons."}, "notes": ["Sites are numbered by element in the order of the structure's list, and are given only where an element's atoms differ by 0.05 e or more.", "A Bader charge is not an oxidation state: in a salt it's usually smaller, and in an alloy it also counts how the atoms share the space.", "Our own script averages the atoms' charges, and gives any maximum of the density on a bond between two like atoms of a non-metal or metalloid to those atoms.", "Electrons between the atoms, as in an electride, count as an atom's unless the density has a maximum there.", "The values leave out spin–orbit coupling.", "The remaining notes are on the crystal's structure and ground state.", "r²SCAN+rVV10 can give a metal moments that are too large, or that the real one lacks, and can choose the wrong order."], "values": {"mean_charges_e": {"Ca": 1.39, "Mn": 0.53, "Bi": -0.96}, "charges_of_unlike_sites_e": {"Bi1": -0.62, "Bi2": -1.3}, "mean_basin_volumes_Å3": {"Ca": 15.5, "Mn": 17.4, "Bi": 38.8}}, "structure": {"origin_choice": 2, "cell": {"a": 4.472, "c": 11.052}, "sites": [["Ca", "2c", 0.25, 0.25, 0.2696], ["Mn", "2a", 0.75, 0.25, 0], ["Bi", "2b", 0.75, 0.25, 0.5], ["Bi", "2c", 0.25, 0.25, 0.8404]], "relaxed_in": "r²SCAN+rVV10", "starting_structure": "a measured one from the Crystallography Open Database"}, "ground_state": {"method": "r²SCAN+rVV10", "program": "our DFT code", "energy_above_hull_meV_per_atom": 0, "magnetic_order": "antiferromagnetic"}, "notes_on_the_results": {"notes": ["The remaining notes are on the crystal's structure and ground state.", "Spin–orbit coupling takes the ground state's density of states at the Fermi level from 0.23 to 0.31 per eV per atom."]}, "run_times": {"this_property": ["Our DFT code, r²SCAN+rVV10 single point with Bader charges (8 atoms, 384 k-points, spin-polarised): 27 s on 16 vCPUs (AMD EPYC)."]}}